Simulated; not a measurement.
{"formula": "Ba3NiSn2O9", "space_group": "P-3m1", "property": "magnetic ground state among collinear orders", "method": {"name": "r²SCAN+U (U = 2.4 eV on Ni)", "program": "dft", "known_error": "On oxides and halides with a U in our tests, it told rightly whether a magnet has a net moment or is an antiferromagnet in 158 of 184, missed measured ordered moments by 0.3 μB on average, and gave an order to 10 of 11 that really have none. Its competing phases and elements may have used any of our builds. Put on one zero, their energies agreed within 0.13 meV per atom in nine of ten, but about one magnetic run in fifty ended in another state."}, "notes": ["The moments are spins alone, and a site's is that within a sphere whose radius is about 0.4 of its atom's shortest bond.", "A label such as O1 counts that element's sites, in the structure's order.", "The values with spin–orbit coupling rest on a further run, with no atom moved and the spins started along c. All the others leave it out.", "The polarisation is averaged over about 0.1 eV."], "caution": "Some of these results are doubtful; see the notes after them.", "values": {"magnetic_order": "ferrimagnetic", "kind_of_order_is_decided_in_this_method": true, "net_moment_μB_per_formula_unit": 0.0, "site_moments_μB": {"Ni": 1.09, "O1": -0.05, "O2": -0.17}, "spin_polarisation_at_fermi_level_percent": 99, "whole_band_gap_of_the_insulating_spin_eV": 2.21, "with_spin_orbit": {"sizes_of_spin_moments_μB": {"Ni": 1.07, "O": {"from": 0.05, "to": 0.16}}}, "without_it_on_the_same_k_points": {"sizes_of_spin_moments_μB": {"Ni": 1.07, "O": {"from": 0.05, "to": 0.16}}}, "list_of_orders": [{"order": "parallel spins on Ni", "energy_meV_per_magnetic_atom": 0}, {"order": "spins opposed in none of the Ni–Ni pairs at 5.76 Å and half at 7.06 Å", "energy_meV_per_magnetic_atom": 22}, {"order": "spins opposed in none of the Ni–Ni pairs at 5.76 Å and all at 7.06 Å", "energy_meV_per_magnetic_atom": 48}, {"order": "spins opposed in 2/3 of the Ni–Ni pairs at 5.76 Å and none at 7.06 Å", "energy_meV_per_magnetic_atom": 98}]}, "structure": {"cell": {"a": 5.756, "c": 7.06}, "sites": [["Ba", "1a", 0, 0, 0], ["Ba", "2d", "1/3", "2/3", 0.3411], ["Ni", "1b", 0, 0, 0.5], ["Sn", "2d", "1/3", "2/3", 0.8296], ["O", "3e", 0.5, 0, 0], ["O", "6i", 0.1632, 0.8368, 0.6621]], "relaxed_in": "r²SCAN+U (U = 2.4 eV on Ni)", "starting_structure": "a calculated one from the Alexandria database"}, "ground_state": {"method": "r²SCAN+U", "program": "dft", "energy_above_hull_meV_per_atom": 117}, "notes_on_the_results": {"notes": ["By their coarse meshes of k-points, the list's energies can be several meV off.", "The sites' moments are cancelled by an opposed spin that is spread over the other atoms and between them.", "This is the lowest state found from eight collinear starts. The list's distances and energies, per Ni, are from rougher runs with fewer k-points, on the structure relaxed from parallel spins. With the two compared states relaxed and with the full k-points, the best other state of short period whose large spins aren't parallel (spins opposed in none of the pairs at 5.76 Å and all at 7.06 Å) lies 44 meV per Ni higher. An order that turns over less often, as with two layers up and two down, or unevenly, as with one spin in four, lies closer to parallel spins, at +22 meV per Ni with the full k-points, but isn't counted as the best other state. The list leaves out further states, from +102 up.", "The electrons with a U may settle in several states, and this is the lowest that a search found in this cell.", "The ground state's Fermi level lies about 0.9 eV below a gap of about 1.1 eV, with 2 holes between them for every 15 atoms. It is a half-metal, with its gap in the spin of the negative moments.", "The crystal comes out as a metal with its U, which suits insulators: a U favours moments, and an order of charges or orbitals that would open a gap can be missed."]}}